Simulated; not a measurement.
{"material": "amorphous SiO₂/largely crystalline HfO₂ with an oxide layer of 75% Tb and 25% Ti", "family": "dipole layers between amorphous silica and largely crystalline hafnia", "design": {"dopant": "Ti", "codopant": "Tb", "share": 75}, "added_cations_1e14_per_cm2": {"Tb": 5.44, "Ti": 1.81}, "method": "Learned potentials made this structure. NEP89 quenched the two films, and PET-MAD relaxed them, and then, with every mass set to 25 u, melted the middle of the stack at 5000 K, held it at 3200 K for 4.5 ps, cooled it to 1400 K in 9 ps and then to 100 K, and relaxed it. r²SCAN in our DFT code at 500 eV (PAW, Γ point, dipole correction) then relaxed it for up to 12 steps, towards 0.12 eV/Å. Atoms tagged 0 stayed where the potentials put them, and those tagged 2 moved as one body. The undoped stacks' and crystalline oxides' values were calculated beforehand in our DFT code, with the same PAW files. A threshold shift is the vacuum step of a blank, which is the same stack with a layer of HfO₂, less this stack's. The learned potential is poor for open 4f shells, so it melted Y in place of Tb, and only the DFT relaxation tells the two apart. There Tb is trivalent, with its 4f electrons held in the core, so their levels are left out of the gap.", "check_against_measurements": "This method missed its check: for six elements, differences between mean shifts were 0.32 V off, where 0.25 was allowed and predicting no change gives 0.44. That supports a large change's direction, and not its size. The other quantities are unchecked. No measured shift was compared for Tb. Measured with Ti alone, in other stacks: about +0.25 V for 1 nm of its oxide (Maeng et al., Applied Physics Letters 96, 082905, 2010).", "limits": "There is no silicon channel, gate metal or fixed charge, and the layer was put at the interface by hand. The potentials have no explicit long-range electrostatics. PET-MAD's energies favour large dipoles more than r²SCAN's do, so it probably exaggerates differences between layers. The slab's free faces can set its gap. The melt's height is fixed by an assumed volume for each oxide, which the added thickness mostly repeats.", "note": "This is one small glass. Its step scatters from glass to glass by 0.6 to 1.2 V, depending on the layer, so only the mean of many is a prediction. A state's shares are as our DFT code divides it among the atoms, and another division would give other shares.", "caution": "Some of these results are doubtful; see the notes after them.", "zero_of_the_shifts": "The blank only adds HfO₂ to HfO₂, which should shift nothing, yet its vacuum step lies 0.26 ± 0.05 V from that of the stack with no layer, for an unknown cause. So the zero of these shifts is unsure by about that much, and those from the blank were mostly more negative than the measured ones. This layer's mean shift is negative from the blank and positive from the stack with no layer, so the calculation doesn't show which way it moves a threshold.", "threshold_shift_of_all_cells_V": {"mean": -0.257, "standard_error": 0.068, "cells": 128, "mean_from_the_stack_with_no_layer": 0.008}, "r2SCAN": {"vacuum_step_hafnia_less_silica_eV": -1.344, "slab_gap_eV": 3.392, "highest_filled_state_shares": {"Si": 0.0, "O": 0.94, "Hf": 0.05, "Tb": 0.01, "Ti": 0.01}, "lowest_empty_state_shares": {"Si": 0.0, "O": 0.21, "Hf": 0.04, "Tb": 0.0, "Ti": 0.74}, "threshold_shift_V": -0.522, "largest_force_left_eV_per_angstrom": 0.076, "dopants": {"Tb": {"effective_coordination_number": 5.8, "oxygen_bond_angstrom": 2.303, "share_of_its_oxygens_on_Si": 0.6, "share_of_its_oxygens_on_Hf": 0.48}, "Ti": {"effective_coordination_number": 4.51, "oxygen_bond_angstrom": 1.881, "share_of_its_oxygens_on_Si": 0.12, "share_of_its_oxygens_on_Hf": 0.75}}, "Si_O_Si_bridges": 39, "oxygens_on_one_Si": 18, "O_O_bonds": 0}, "structure_from_the_learned_potentials": {"cell_angstrom": [10.5, 10.5, 29.0], "elements": "Si O O O O Si O Si O O O O O O O O Si O O O O Si Si O Si Si Si Si O O O O O O O O O Si O O O Si Si O O O Si O Si Si Si Si O O Si O O O O O O O Si Si O O Si Si O Si O O O O O O O Hf O O O O O O Hf Hf Hf Hf Hf Hf Hf O O Hf Hf Hf Hf Hf Hf Hf Hf Hf Hf O O O O O Hf O O O Hf O O Hf O O O O O O O O O O O O O Hf O O Hf O O O O O Hf O O O O O O O O O O Tb O Tb Tb Tb Tb O Tb O O Ti O Ti O O O", "tags": "000001100110010111111111100010001000000110111110011101001001010011111110221112121112121112222121111112212212211121221112221222122211222211122112111111111111111111111", "positions_angstrom": [[9.438, 1.567, 7.276], [3.667, 6.087, 7.435], [10.252, 8.343, 5.655], [7.912, 2.169, 7.429], [0.241, 3.894, 8.557], [9.94, 9.328, 11.633], [3.295, 0.517, 15.198], [0.986, 3.529, 7.183], [6.335, 0.138, 7.19], [6.983, 5.138, 10.396], [4.269, 2.479, 11.079], [3.45, 8.221, 8.958], [4.907, 9.695, 5.298], [1.616, 2.129, 10.615], [9.073, 8.654, 8.155], [0.478, 5.568, 13.363], [1.586, 5.529, 12.177], [5.89, 0.407, 11.413], [2.486, 4.156, 12.128], [2.438, 8.233, 14.873], [0.455, 8.782, 12.768], [6.418, 6.622, 10.515], [6.193, 1.569, 15.029], [2.627, 6.791, 12.487], [10.216, 4.966, 9.695], [6.342, 1.71, 7.545], [2.511, 9.424, 8.368], [1.383, 8.343, 5.859], [8.527, 9.085, 12.345], [2.467, 2.821, 7.306], [5.47, 8.047, 7.239], [5.261, 2.635, 6.729], [6.965, 2.828, 11.472], [9.355, 0.16, 6.495], [1.267, 4.969, 6.509], [10.402, 2.577, 6.42], [9.43, 6.233, 8.895], [3.481, 10.419, 5.71], [10.253, 1.352, 8.67], [1.783, 10.301, 9.493], [5.22, 6.515, 9.463], [2.72, 5.62, 6.189], [3.44, 1.982, 14.517], [9.263, 4.115, 10.721], [5.963, 1.879, 9.136], [6.024, 7.098, 11.99], [2.776, 2.641, 11.654], [7.583, 8.795, 5.91], [6.082, 9.27, 6.375], [5.798, 1.87, 10.77], [3.324, 7.296, 13.893], [8.992, 7.683, 9.385], [2.229, 6.995, 5.425], [10.309, 0.328, 11.133], [9.071, 9.065, 6.566], [2.196, 9.582, 5.14], [7.86, 5.088, 12.86], [1.453, 8.596, 7.465], [3.56, 4.339, 5.522], [7.496, 7.722, 9.978], [3.37, 10.364, 7.35], [10.067, 8.239, 10.443], [4.518, 7.212, 8.247], [3.714, 2.834, 6.209], [6.279, 10.5, 14.621], [0.889, 5.599, 10.67], [10.302, 8.976, 16.499], [7.794, 4.24, 11.463], [2.596, 1.735, 13.076], [0.718, 0.954, 9.923], [7.442, 2.582, 14.944], [3.457, 1.497, 5.279], [0.3, 9.784, 21.834], [3.805, 2.01, 22.042], [9.04, 5.86, 20.21], [0.669, 3.648, 18.182], [3.678, 0.953, 18.24], [7.304, 0.538, 23.422], [5.477, 3.344, 20.192], [7.299, 9.784, 21.835], [5.71, 7.382, 16.309], [9.055, 9.115, 20.092], [2.193, 3.318, 20.247], [5.551, 6.944, 23.853], [7.36, 4.989, 19.749], [3.803, 0.536, 23.421], [0.239, 4.946, 19.772], [7.212, 9.898, 19.58], [5.47, 7.351, 18.48], [2.052, 8.375, 22.318], [9.052, 3.128, 22.338], [9.05, 4.502, 23.807], [2.053, 1.688, 23.858], [7.777, 7.588, 16.526], [5.552, 8.374, 22.318], [0.421, 9.798, 19.668], [2.023, 2.119, 18.693], [5.525, 2.075, 18.522], [3.738, 4.782, 16.262], [3.878, 4.725, 19.766], [3.755, 9.965, 19.683], [7.301, 5.794, 23.432], [3.801, 5.795, 23.432], [5.509, 8.592, 20.17], [9.051, 6.943, 23.853], [5.55, 9.749, 23.785], [5.719, 4.555, 15.834], [2.05, 4.502, 23.807], [5.553, 3.126, 22.339], [3.724, 8.617, 18.056], [3.965, 6.009, 18.048], [3.788, 3.459, 18.097], [0.301, 5.794, 23.431], [0.859, 8.858, 17.787], [3.8, 4.534, 21.853], [0.303, 0.538, 23.421], [8.845, 9.185, 17.158], [5.519, 0.584, 19.887], [0.163, 6.276, 18.204], [0.301, 4.536, 21.851], [5.551, 4.503, 23.806], [7.302, 4.536, 21.852], [2.022, 0.581, 20.049], [0.302, 2.013, 22.042], [9.055, 9.747, 23.786], [2.05, 6.944, 23.851], [2.821, 3.182, 15.414], [3.802, 7.258, 22.036], [0.301, 7.257, 22.034], [9.052, 8.373, 22.318], [7.011, 3.678, 18.118], [9.114, 3.338, 20.009], [2.054, 3.127, 22.338], [9.053, 1.686, 23.86], [7.301, 7.257, 22.035], [7.304, 2.012, 22.043], [8.282, 5.513, 15.823], [9.173, 3.21, 16.82], [2.061, 7.116, 18.204], [5.555, 1.687, 23.86], [2.053, 9.749, 23.786], [0.074, 1.086, 18.589], [7.728, 1.194, 18.751], [3.797, 9.783, 21.833], [4.665, 8.268, 13.825], [7.332, 6.518, 18.251], [5.549, 5.918, 20.016], [3.908, 5.901, 14.532], [7.537, 7.732, 14.475], [1.639, 10.057, 14.043], [0.235, 10.166, 15.539], [9.443, 7.134, 13.525], [4.748, 9.429, 15.99], [6.396, 9.296, 12.704], [6.144, 6.102, 14.074], [2.016, 8.54, 20.096], [0.028, 5.097, 16.39], [10.017, 7.515, 15.718], [4.985, 2.27, 14.152], [9.169, 2.332, 18.426], [6.463, 9.124, 17.864], [7.436, 3.913, 16.247], [5.742, 1.504, 16.6], [2.12, 5.876, 19.826], [2.049, 5.885, 16.515]]}, "structure_after_r2SCAN": {"cell_angstrom": [10.5, 10.5, 29.0], "elements": "Si O O O O Si O Si O O O O O O O O Si O O O O Si Si O Si Si Si Si O O O O O O O O O Si O O O Si Si O O O Si O Si Si Si Si O O Si O O O O O O O Si Si O O Si Si O Si O O O O O O O Hf O O O O O O Hf Hf Hf Hf Hf Hf Hf O O Hf Hf Hf Hf Hf Hf Hf Hf Hf Hf O O O O O Hf O O O Hf O O Hf O O O O O O O O O O O O O Hf O O Hf O O O O O Hf O O O O O O O O O O Tb O Tb Tb Tb Tb O Tb O O Ti O Ti O O O", "tags": "000001100110010111111111100010001000000110111110011101001001010011111110221112121112121112222121111112212212211121221112221222122211222211122112111111111111111111111", "positions_angstrom": [[9.438, 1.567, 7.276], [3.667, 6.087, 7.435], [10.252, 8.343, 5.655], [7.912, 2.169, 7.429], [0.241, 3.894, 8.557], [9.945, 9.284, 11.605], [3.352, 0.363, 15.025], [0.986, 3.529, 7.183], [6.335, 0.138, 7.19], [6.996, 5.021, 10.263], [4.25, 2.485, 10.993], [3.45, 8.221, 8.958], [4.907, 9.695, 5.298], [1.595, 2.144, 10.519], [9.073, 8.654, 8.155], [0.502, 5.357, 13.486], [1.533, 5.404, 12.219], [5.801, 0.342, 11.284], [2.456, 4.07, 12.094], [2.496, 8.11, 14.823], [0.418, 8.623, 12.711], [6.427, 6.494, 10.436], [6.236, 1.407, 14.741], [2.525, 6.705, 12.449], [10.173, 4.933, 9.68], [6.342, 1.71, 7.545], [2.511, 9.424, 8.368], [1.383, 8.343, 5.859], [8.51, 9.079, 12.248], [2.467, 2.821, 7.306], [5.47, 8.047, 7.239], [5.261, 2.635, 6.729], [6.924, 2.757, 11.451], [9.355, 0.16, 6.495], [1.267, 4.969, 6.509], [10.402, 2.577, 6.42], [9.43, 6.233, 8.895], [3.481, 10.419, 5.71], [10.253, 1.352, 8.67], [1.785, 10.287, 9.494], [5.214, 6.448, 9.416], [2.72, 5.62, 6.189], [3.463, 1.813, 14.33], [9.234, 3.968, 10.604], [5.958, 1.889, 9.109], [6.01, 6.918, 11.908], [2.758, 2.58, 11.565], [7.583, 8.795, 5.91], [6.082, 9.27, 6.375], [5.754, 1.832, 10.721], [3.331, 7.159, 13.806], [8.983, 7.674, 9.369], [2.229, 6.995, 5.425], [10.37, 0.289, 11.157], [9.071, 9.065, 6.566], [2.196, 9.582, 5.14], [7.94, 5.042, 12.701], [1.453, 8.596, 7.465], [3.56, 4.339, 5.522], [7.486, 7.652, 9.968], [3.37, 10.364, 7.35], [10.074, 8.224, 10.399], [4.518, 7.212, 8.247], [3.714, 2.834, 6.209], [6.298, 10.344, 14.346], [0.744, 5.557, 10.771], [10.348, 8.803, 16.314], [7.792, 4.133, 11.357], [2.592, 1.587, 12.913], [0.711, 0.933, 9.908], [7.482, 2.421, 14.614], [3.457, 1.497, 5.279], [0.402, 9.471, 21.521], [3.907, 1.697, 21.729], [9.144, 5.561, 19.925], [0.78, 3.348, 17.837], [3.811, 0.655, 17.935], [7.406, 0.225, 23.11], [5.57, 3.051, 19.897], [7.401, 9.471, 21.523], [5.769, 7.094, 16.071], [9.159, 8.808, 19.824], [2.286, 3.008, 19.929], [5.653, 6.632, 23.541], [7.453, 4.727, 19.461], [3.905, 0.223, 23.108], [0.328, 4.641, 19.436], [7.346, 9.606, 19.246], [5.528, 7.054, 18.206], [2.154, 8.062, 22.006], [9.154, 2.815, 22.025], [9.152, 4.189, 23.495], [2.155, 1.375, 23.545], [7.847, 7.426, 16.337], [5.654, 8.062, 22.005], [0.516, 9.525, 19.391], [2.122, 1.828, 18.363], [5.648, 1.801, 18.248], [3.794, 4.543, 16.038], [3.954, 4.428, 19.476], [3.865, 9.689, 19.391], [7.403, 5.482, 23.12], [3.903, 5.482, 23.119], [5.64, 8.306, 19.861], [9.153, 6.631, 23.541], [5.652, 9.436, 23.472], [5.759, 4.317, 15.6], [2.152, 4.189, 23.494], [5.655, 2.814, 22.026], [3.81, 8.333, 17.802], [4.022, 5.728, 17.792], [3.887, 3.175, 17.806], [0.403, 5.481, 23.118], [0.956, 8.602, 17.53], [3.902, 4.222, 21.54], [0.405, 0.225, 23.109], [8.93, 9.008, 17.058], [5.648, 0.282, 19.581], [0.234, 5.988, 17.892], [0.403, 4.223, 21.539], [5.653, 4.19, 23.494], [7.404, 4.224, 21.539], [2.132, 0.297, 19.727], [0.404, 1.7, 21.73], [9.157, 9.434, 23.474], [2.152, 6.631, 23.539], [2.795, 2.986, 15.216], [3.904, 6.945, 21.724], [0.403, 6.945, 21.722], [9.154, 8.061, 22.006], [7.091, 3.447, 17.824], [9.218, 3.043, 19.675], [2.156, 2.814, 22.025], [9.155, 1.374, 23.547], [7.403, 6.945, 21.723], [7.406, 1.7, 21.731], [8.315, 5.336, 15.544], [9.237, 2.973, 16.504], [2.115, 6.842, 17.934], [5.657, 1.374, 23.548], [2.155, 9.436, 23.474], [0.162, 0.806, 18.304], [7.825, 0.929, 18.445], [3.899, 9.47, 21.521], [4.654, 8.134, 13.677], [7.424, 6.294, 18.016], [5.622, 5.622, 19.732], [3.933, 5.735, 14.344], [7.559, 7.643, 14.313], [1.67, 9.917, 13.897], [0.262, 10.04, 15.404], [9.389, 6.961, 13.339], [4.795, 9.249, 15.799], [6.361, 9.157, 12.478], [6.164, 5.967, 13.98], [2.1, 8.252, 19.81], [0.124, 4.85, 15.978], [10.014, 7.379, 15.51], [4.99, 2.127, 13.93], [9.278, 2.054, 18.092], [6.526, 8.859, 17.532], [7.511, 3.709, 15.965], [5.844, 1.308, 16.318], [2.192, 5.576, 19.539], [2.124, 5.672, 16.239]]}, "notes_on_the_results": {"known_limit": "Where our DFT code holds a lanthanide's 4f shell in the core, it uses pslibrary's PAW files with an added f projector. That projector was set by agreement with VASP, so a repeat in VASP isn't wholly independent. "}, "run_times": ["melt and quench of 2 cells with the learned potential PET-MAD, 64 runs (165 atoms): 2,053 to 5,616 s each on 4 vCPUs (AMD EPYC, Intel Xeon).", "r²SCAN relaxation in our DFT code, 128 runs (165 atoms): 130 to 933 s each on 16 vCPUs (AMD EPYC, Intel Xeon).", "HSE06 single point in our DFT code, 4 runs (165 atoms): 661 to 766 s each on 16 vCPUs (AMD EPYC)."]}